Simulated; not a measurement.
{"formula": "Co2FeGeO6", "space_group": "R3", "property": "band gap", "method": {"name": "HSE06, without phonons or spin–orbit coupling", "program": "dft", "known_error": "In our tests on 44 magnetic insulators of 3d metals, HSE06 missed the measured gap, mostly an edge of absorption, by 0.7 eV on average, and was usually too wide."}, "notes": ["Whether the gap is direct is judged in the zone of the magnetic cell, which is twice as large as the crystal's primitive cell and folds its bands.", "Excitations within a partly filled d shell can absorb light far below this gap.", "The remaining notes are on the crystal's structure and ground state.", "r²SCAN+U can choose the wrong magnetic order, or give one to a crystal that really has none."], "structure": {"cell": {"a": 4.945, "c": 13.596}, "sites": [["Co", "3a", 0, 0, 0], ["Co", "3a", 0, 0, 0.4787], ["Fe", "3a", 0, 0, 0.2016], ["Ge", "3a", 0, 0, 0.6863], ["O", "9b", 0.0085, 0.6972, 0.5975], ["O", "9b", 0.0465, 0.3499, 0.7534]], "relaxed_in": "r²SCAN+U (U = 2.3 eV on Co and 2.5 eV on Fe)", "starting_structure": "a calculated one from the Alexandria database"}, "values": {"band_gap_eV": 2.96, "gap_type": "indirect", "least_direct_gap_eV": 3.07, "sizes_of_the_largest_moments_within_atomic_spheres_μB": {"Fe": 3.97, "Co": 2.59, "O": 0.14}}, "ground_state": {"method": "r²SCAN+U", "program": "dft", "energy_above_hull_meV_per_atom": 41, "band_gap_eV": 2.17, "magnetic_order": "antiferromagnetic"}, "run_times": {"this_property": ["HSE06 single point with band energies (20 atoms, 49 k-points, bands at 6 k-points, spin-polarised): 82 s on 16 vCPUs (AMD EPYC)."]}}